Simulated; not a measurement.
{"material": "amorphous C at 3.464 g/cm³", "nominal_atomic_percent": {"C": 100.0}, "how_its_cells_were_made": "Learned potentials (NEPs) cooled 6 melts of about 100 atoms (starting temperature 6200 to 6500 K) at 56 to 910 K/ps, at the stated density. Of several coolings of each, the amorphous one of lowest energy was annealed by the learned potential PET-MAD. The amorphous ones were 6 from NEP89. VASP, in r²SCAN+rVV10 without spin, then relaxed each glass's atoms at 0 K. Springs hindered gas molecules from forming while it was hot. The density is an input. So fast a quench leaves far more dangling bonds than a real film has, and the composition may really crystallise or unmix.", "cell": "Number 2 of 6. One cell's values scatter about the glass's.", "atoms_in_the_cell": {"C": 100}, "structure": {"method": "A learned potential's quench, last relaxed in r²SCAN+rVV10 by our DFT code.", "cubic_cell_side_angstrom": 8.319, "positions_angstrom": {"C": [[0.0, 6.73, 4.85], [3.58, 5.78, 5.82], [6.89, 7.37, 0.85], [1.83, 4.02, 3.21], [3.14, 7.42, 3.54], [7.63, 8.08, 4.38], [8.13, 2.97, 3.51], [3.97, 4.67, 4.8], [3.2, 6.24, 8.27], [0.21, 3.14, 0.11], [4.49, 3.51, 2.32], [5.07, 3.61, 0.95], [1.34, 4.48, 1.82], [1.0, 3.66, 5.52], [3.68, 7.52, 0.43], [7.08, 4.25, 6.22], [2.27, 6.28, 3.54], [4.27, 7.08, 5.4], [6.17, 8.25, 4.68], [0.6, 6.74, 0.03], [7.77, 7.02, 2.11], [3.52, 1.49, 1.12], [5.86, 5.04, 1.11], [3.71, 1.19, 4.59], [0.61, 0.74, 0.49], [4.7, 7.36, 1.62], [7.93, 3.09, 5.91], [3.81, 8.21, 7.43], [7.25, 5.78, 2.88], [5.89, 2.29, 4.35], [4.4, 1.2, 7.62], [0.16, 2.05, 1.16], [7.97, 5.57, 8.23], [2.31, 2.79, 5.71], [6.02, 0.21, 6.25], [2.36, 1.88, 4.52], [3.57, 2.27, 2.41], [8.24, 4.44, 0.91], [0.88, 6.94, 1.49], [3.83, 4.96, 2.3], [6.97, 3.34, 2.61], [2.42, 4.1, 0.58], [0.86, 0.63, 2.91], [7.67, 6.66, 6.16], [6.31, 6.19, 5.75], [6.61, 0.82, 2.41], [0.81, 2.1, 2.61], [2.13, 2.31, 7.22], [4.26, 1.09, 3.22], [5.92, 2.37, 0.62], [1.92, 6.72, 7.45], [6.66, 4.96, 5.07], [4.92, 7.57, 6.66], [4.72, 2.15, 5.38], [1.34, 0.79, 4.49], [3.86, 3.49, 0.04], [2.01, 8.02, 5.36], [3.36, 8.05, 4.81], [7.77, 2.34, 7.16], [5.03, 1.17, 0.66], [7.11, 4.61, 1.88], [8.28, 0.99, 5.05], [4.21, 5.53, 7.15], [3.82, 3.42, 5.71], [6.31, 2.46, 7.44], [1.51, 3.63, 7.8], [1.33, 0.97, 7.39], [3.77, 8.13, 2.55], [1.48, 6.66, 4.95], [2.88, 5.41, 1.11], [5.76, 5.97, 3.39], [5.4, 1.54, 6.61], [3.02, 4.95, 3.57], [2.02, 5.85, 6.16], [0.03, 0.96, 6.58], [6.47, 6.06, 0.11], [7.47, 8.1, 6.88], [7.48, 2.29, 4.72], [3.38, 2.14, 8.07], [7.8, 8.31, 2.93], [1.17, 4.66, 6.56], [7.91, 5.39, 4.17], [4.99, 5.92, 2.11], [1.43, 0.03, 1.59], [5.94, 3.78, 7.02], [5.56, 6.91, 4.62], [5.49, 4.68, 4.19], [1.74, 5.94, 2.04], [2.25, 8.14, 6.92], [2.89, 0.14, 1.36], [5.73, 1.02, 3.6], [5.83, 8.32, 1.34], [5.66, 3.44, 3.38], [5.52, 6.27, 7.11], [4.43, 4.05, 7.07], [0.62, 4.13, 4.11], [8.11, 5.28, 6.82], [2.21, 2.59, 3.13], [7.94, 7.94, 8.29], [6.99, 2.13, 1.66]]}}, "density": {"method": "It's an input.", "g_per_cm3": 3.46}, "pressure": {"method": "The static pressure at that density, in r²SCAN+rVV10 by our DFT code.", "known_error": "It was within 1.5 GPa of VASP's in 19 films. It depends on the quench, and isn't a prediction of a deposited film's stress.", "caution": "Some of these results are doubtful; see the notes after them.", "gpa": 15.0, "notes_on_the_results": {"caution": ["At this density the quenched network is strongly compressed, so the values below aren't those of a film that is free of stress."]}}, "thermal_conductivity": {"method": "Calculated by the harmonic theory of Allen and Feldman, in r²SCAN+rVV10 without spin, by our plane-wave PAW DFT code. That relaxed the cell's atoms again at its volume, to 0.003 eV/Å, and found its force constants by perturbation theory, at 500 eV and the k-point (¼, ¼, ¼). They were interpolated to 4×4×4 wavevectors. The long-ranged forces of the Born charges are left out in this cell, where the filled and empty levels at that k-point, which may be a defect's, lie within 0.5 eV, and the levels there are smeared by 0.05 eV. A mode's diffusivity sums its couplings to the others by the heat flux, and we gave that sum's delta function a Gaussian's standard deviation of 3.3 meV, which is four spacings of the lower half of the modes. The modes have Bose–Einstein statistics, and the structure is frozen at every temperature. Anharmonicity, the long free paths of sound waves, any electrons' heat and a film's interfaces are left out.", "known_error": "It failed its check, and can read far too low. For 17 films of silicon nitride, silicon and carbon at room temperature, it gave a median 0.7 of the measured value, and 0.4 to 1.0 for eight in ten. It told them apart no better than one constant does. Hydrogenated silicon came out at a third of the measured value, and a bulk diamond-like carbon at under a tenth. Three carbon films read 0.8 to 1.5 at room temperature, and 0.4 to 0.9 at 100 K.", "cautions": ["Some of these results are doubtful; see the notes after them."], "at_300_k_w_per_m_k": 3.2, "along_x_y_and_z_at_300_k_w_per_m_k": [3.08, 3.35, 3.17], "by_temperature_w_per_m_k": {"100 K": 0.567, "150 K": 1.26, "200 K": 1.97, "250 K": 2.63, "300 K": 3.2, "400 K": 4.08, "500 K": 4.67, "600 K": 5.06}, "notes_on_the_results": {"cautions": ["In this cell, halving or doubling the Gaussian changes the value at 300 K by 37%.", "In this cell, halving or doubling the Gaussian changes the value at 100 K by 75%."]}}, "run_times": ["r²SCAN+rVV10 relaxation, perturbation theory and Allen–Feldman sums in our DFT code (100 atoms): 352 s on 16 vCPUs (AMD EPYC)."]}